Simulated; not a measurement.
{"material": "TaIr₃ on GaSb(001)", "family": "metallic compounds on III–V and II–VI semiconductors", "design": {"semiconductor": "GaSb", "face": "(001)", "contact": "TaIr3"}, "name": "TaIr₃ on GaSb(001)", "semiconductor": "GaSb", "semiconductor_face": "(001)", "contact": "TaIr3", "contact_structure": "relaxed from COD 1538001", "contact_space_group": "Pm-3m", "spin": "none, so any magnetic order is left out", "terminating_element": null, "segregated_element": null, "method": "Periodic cells of alternating semiconductor and contact, each with two interfaces and its own orientation of the contact, which takes the strain. The learned potential PET-MAD chose each cell's endings and arrangement. Our DFT code then relaxed all but the semiconductor's middle in r²SCAN (PAW, 480 eV). A barrier joins r²SCAN's Fermi level to the bulk's HSE06 band edges through the electrostatic potential in that middle, with spin–orbit coupling in the valence edge. It and the interface energy are means of the cell's two interfaces. The interface energy is against the bulk semiconductor and the strained contact, whose strain energy is the learned potential's, at the chemical potentials given, which are in the middle of any range that is left free, and against the pure element for any added atoms. That with no reservoir has each cell at the potentials that favour it least, of those that the two crystals allow. A relaxation has settled once its forces are under 0.12 eV/Å and the next step promises under 0.03 eV, or once they are under 0.35 eV/Å and two steps have gained under 0.03 eV.", "check_against_measurements": {"summary": "This method failed its comparison with measurements on such contacts. Against 47 published barriers of cleanly laid contacts on III–V crystals, nearly all pure metals and two on an antimony-covered face, it was 0.30 eV off (root mean square), and 0.19 eV too low on average. The difference between two contacts on one crystal was 0.22 eV off, which is worse than the 0.17 eV of predicting none, though the difference between two semiconductors under one metal did beat that. These compounds, the ordered alloys and interface energies are unchecked. So these values are this method's, and aren't known to be a real contact's.", "properties": {}}, "notes": ["every interface is clean and at 0 K; the search lets the outer 3 to 4 Å of each crystal mix, which for a reactive metal can take up most or all of the contact, as that may be only 11 Å thick", "the search is short and can miss the lowest arrangement, and the barriers have no image lowering or band bending", "the k-mesh is shifted to leave out the zone's centre, so states at a band's very edge aren't sampled; a negative barrier means that the Fermi level lies in the band, and its size is rough", "VASP supplied the band edges' small steps from the k-mesh to the true extrema, and the spin–orbit shift"], "caution": "Some of these results are doubtful; see the notes after them.", "electron_barrier_eV": 0.56, "hole_barrier_eV": -0.02, "hse06_band_gap_eV": 0.54, "interface_energy_J_per_m2": 1.25, "interface_energy_with_no_reservoir_J_per_m2": 1.77, "values_are": "means over the cells", "cells_without_a_result": 0, "barrier_standard_error_eV": 0.14, "barrier_standard_error_is": "from the 0.14 eV by which such a contact's cells usually scatter", "chemical_potentials_against_the_elements_eV": {"Ga": -0.23, "Sb": -0.23, "Ta": -1.5, "Ir": -0.5}, "cells": [{"contact_face": "(100)", "contact_strains_percent": [-0.5, -0.5], "area_angstrom2": 75.2, "formula": "Ga32Ir53Sb28Ta15", "electron_barrier_eV": 0.56, "hole_barrier_eV": -0.02, "interface_energy_J_per_m2": 1.25, "k_mesh": [4, 4, 1], "largest_force_eV_per_angstrom": 0.039, "relaxation_settled": true, "thickest_mixed_layer_angstrom": 2.1, "contact_atoms": 68, "contact_atoms_over_3.6_angstrom_from_the_semiconductors": 40, "structure_from_the_learned_potential": {"lattice_angstrom": [[8.672, 0.0, 0.0], [0.0, 8.672, 0.0], [4.197, -1.325, 34.899]], "species": ["Ir", "Ir", "Ir", "Ir", "Ta", "Ta", "Ta", "Ir", "Ta", "Ta", "Ir", "Ir", "Ir", "Ir", "Ir", "Ga", "Ir", "Ir", "Ga", "Ga", "Ga", "Sb", "Sb", "Ir", "Sb", "Sb", "Ga", "Ga", "Ga", "Ga", "Sb", "Sb", "Sb", "Sb", "Ga", "Ga", "Ga", "Ga", "Sb", "Sb", "Sb", "Sb", "Ga", "Ga", "Ga", "Ga", "Sb", "Sb", "Sb", "Sb", "Ga", "Ga", "Ga", "Ga", "Sb", "Sb", "Sb", "Sb", "Ga", "Ga", "Ga", "Ga", "Sb", "Sb", "Sb", "Sb", "Ga", "Ga", "Ga", "Ga", "Sb", "Sb", "Sb", "Sb", "Ga", "Ga", "Ga", "Ga", "Ir", "Ir", "Ir", "Ir", "Ir", "Ir", "Ir", "Ir", "Ir", "Ir", "Ta", "Ta", "Ta", "Ta", "Ta", "Ir", "Ir", "Ir", "Ir", "Ir", "Ir", "Ir", "Ir", "Ir", "Ir", "Ir", "Ir", "Ir", "Ir", "Ir", "Ta", "Ta", "Ta", "Ta", "Ta", "Ir", "Ir", "Ir", "Ir", "Ir", "Ir", "Ir", "Ir", "Ir", "Ir", "Ir", "Ir", "Ir", "Ir", "Ir"], "cartesian_positions_angstrom": [[5.762, 6.504, -14.233], [7.526, 3.081, -14.21], [4.037, 1.356, -14.185], [2.327, 4.853, -14.17], [6.616, 0.451, -14.214], [4.957, 3.909, -14.194], [3.107, 7.486, -14.157], [0.489, 8.286, -14.099], [1.468, 2.252, -14.149], [8.395, 5.663, -14.118], [4.975, 8.219, -12.328], [5.863, 2.162, -12.319], [0.573, 3.906, -12.307], [2.272, 0.547, -12.25], [6.649, 4.832, -12.238], [4.059, 5.685, -12.26], [3.222, 3.136, -12.232], [1.56, 6.55, -12.066], [7.773, 7.425, -11.99], [8.474, 1.414, -11.911], [4.096, 1.333, -10.658], [5.835, 6.588, -10.264], [2.114, 4.588, -10.207], [6.573, 0.494, -10.21], [6.701, 3.306, -9.972], [1.991, 8.121, -9.881], [4.451, 4.399, -8.59], [8.328, 0.039, -8.57], [0.071, 4.229, -8.401], [4.775, 0.125, -8.396], [4.354, 6.553, -6.925], [4.308, 2.265, -6.883], [-0.039, 6.507, -6.968], [0.045, 2.077, -6.866], [6.504, 2.168, -5.366], [6.504, 6.504, -5.366], [2.168, 2.168, -5.366], [2.168, 6.504, -5.366], [6.504, 4.336, -3.833], [6.504, 8.672, -3.833], [2.168, 4.336, -3.833], [2.168, 8.672, -3.833], [0.0, 0.0, -2.3], [0.0, 4.336, -2.3], [4.336, 0.0, -2.3], [4.336, 4.336, -2.3], [0.0, 2.168, -0.766], [0.0, 6.504, -0.766], [4.336, 2.168, -0.766], [4.336, 6.504, -0.766], [2.168, 6.504, 0.766], [2.168, 2.168, 0.766], [6.504, 6.504, 0.766], [6.504, 2.168, 0.766], [2.168, 8.672, 2.3], [2.168, 4.336, 2.3], [6.504, 8.672, 2.3], [6.504, 4.336, 2.3], [4.336, 4.336, 3.833], [4.336, 0.0, 3.833], [0.0, 4.336, 3.833], [0.0, 0.0, 3.833], [4.336, 6.504, 5.366], [4.336, 2.168, 5.366], [0.0, 6.504, 5.366], [0.0, 2.168, 5.366], [6.466, 2.184, 6.999], [6.473, 6.459, 6.927], [2.202, 1.951, 6.918], [2.155, 6.895, 6.871], [5.266, 8.554, 8.571], [4.239, 4.585, 8.888], [1.192, 4.97, 9.01], [8.295, 0.282, 9.038], [2.335, 7.771, 9.181], [6.684, 3.237, 9.21], [7.141, 6.06, 9.253], [2.936, 1.842, 9.267], [0.43, 6.948, 10.822], [6.492, 7.874, 10.895], [4.766, 2.651, 10.923], [3.043, 6.049, 10.919], [3.929, 8.708, 10.914], [8.207, 4.332, 10.96], [1.313, 0.883, 10.991], [2.147, 3.474, 11.005], [5.618, 5.222, 11.034], [7.388, 1.758, 11.064], [2.168, 7.815, 12.814], [7.385, 6.103, 12.836], [5.638, 0.898, 12.855], [0.437, 2.62, 12.862], [3.881, 4.325, 12.865], [4.767, 6.963, 12.859], [1.29, 5.251, 12.864], [8.238, 8.646, 12.874], [3.052, 1.725, 12.881], [6.489, 3.501, 12.906], [3.035, 6.09, 14.841], [8.238, 4.361, 14.846], [4.771, 2.617, 14.859], [1.303, 0.876, 14.85], [6.502, 7.824, 14.847], [3.897, 8.684, 14.846], [0.435, 6.955, 14.854], [5.637, 5.233, 14.85], [2.168, 3.487, 14.85], [7.368, 1.749, 14.855], [2.17, 7.818, 16.787], [7.365, 6.089, 16.79], [3.904, 4.358, 16.786], [0.432, 2.626, 16.784], [5.633, 0.888, 16.786], [4.766, 6.958, 16.806], [1.303, 5.217, 16.799], [6.505, 3.492, 16.804], [3.04, 1.744, 16.8], [8.227, 8.69, 16.806], [3.036, 6.075, 18.755], [8.236, 4.359, 18.759], [4.776, 2.648, 18.768], [1.302, 0.878, 18.763], [6.496, 7.819, 18.779], [3.91, 8.692, 18.767], [0.429, 6.96, 18.767], [5.628, 5.238, 18.767], [2.184, 3.477, 18.743], [7.358, 1.755, 18.766]]}, "structure_relaxed_in_r2scan": {"lattice_angstrom": [[8.672, 0.0, 0.0], [0.0, 8.672, 0.0], [4.142, -1.329, 34.964]], "species": ["Ir", "Ir", "Ir", "Ir", "Ta", "Ta", "Ta", "Ir", "Ta", "Ta", "Ir", "Ir", "Ir", "Ir", "Ir", "Ga", "Ir", "Ir", "Ga", "Ga", "Ga", "Sb", "Sb", "Ir", "Sb", "Sb", "Ga", "Ga", "Ga", "Ga", "Sb", "Sb", "Sb", "Sb", "Ga", "Ga", "Ga", "Ga", "Sb", "Sb", "Sb", "Sb", "Ga", "Ga", "Ga", "Ga", "Sb", "Sb", "Sb", "Sb", "Ga", "Ga", "Ga", "Ga", "Sb", "Sb", "Sb", "Sb", "Ga", "Ga", "Ga", "Ga", "Sb", "Sb", "Sb", "Sb", "Ga", "Ga", "Ga", "Ga", "Sb", "Sb", "Sb", "Sb", "Ga", "Ga", "Ga", "Ga", "Ir", "Ir", "Ir", "Ir", "Ir", "Ir", "Ir", "Ir", "Ir", "Ir", "Ta", "Ta", "Ta", "Ta", "Ta", "Ir", "Ir", "Ir", "Ir", "Ir", "Ir", "Ir", "Ir", "Ir", "Ir", "Ir", "Ir", "Ir", "Ir", "Ir", "Ta", "Ta", "Ta", "Ta", "Ta", "Ir", "Ir", "Ir", "Ir", "Ir", "Ir", "Ir", "Ir", "Ir", "Ir", "Ir", "Ir", "Ir", "Ir", "Ir"], "cartesian_positions_angstrom": [[5.801, 6.467, -14.276], [7.552, 3.055, -14.286], [4.084, 1.323, -14.246], [2.353, 4.818, -14.227], [6.639, 0.436, -14.285], [4.993, 3.881, -14.216], [3.135, 7.448, -14.202], [0.529, 8.248, -14.192], [1.506, 2.231, -14.2], [8.43, 5.604, -14.198], [4.994, 8.217, -12.382], [5.87, 2.109, -12.382], [0.605, 3.874, -12.355], [2.285, 0.521, -12.321], [6.68, 4.761, -12.274], [4.083, 5.669, -12.291], [3.256, 3.1, -12.276], [1.554, 6.52, -12.124], [7.705, 7.387, -12.174], [8.436, 1.396, -12.048], [4.065, 1.263, -10.7], [5.888, 6.596, -10.329], [2.172, 4.559, -10.282], [6.502, 0.57, -10.195], [6.667, 3.332, -9.972], [1.854, 8.128, -9.972], [4.49, 4.389, -8.557], [8.25, 0.052, -8.556], [0.059, 4.222, -8.421], [4.873, 0.184, -8.34], [4.344, 6.57, -6.936], [4.299, 2.288, -6.851], [-0.04, 6.509, -6.978], [0.052, 2.076, -6.868], [6.504, 2.168, -5.366], [6.504, 6.504, -5.366], [2.168, 2.168, -5.366], [2.168, 6.504, -5.366], [6.504, 4.336, -3.833], [6.504, 8.672, -3.833], [2.168, 4.336, -3.833], [2.168, 8.672, -3.833], [0.0, 0.0, -2.3], [0.0, 4.336, -2.3], [4.336, 0.0, -2.3], [4.336, 4.336, -2.3], [0.0, 2.168, -0.766], [0.0, 6.504, -0.766], [4.336, 2.168, -0.766], [4.336, 6.504, -0.766], [2.168, 6.504, 0.766], [2.168, 2.168, 0.766], [6.504, 6.504, 0.766], [6.504, 2.168, 0.766], [2.168, 8.672, 2.3], [2.168, 4.336, 2.3], [6.504, 8.672, 2.3], [6.504, 4.336, 2.3], [4.336, 4.336, 3.833], [4.336, 0.0, 3.833], [0.0, 4.336, 3.833], [0.0, 0.0, 3.833], [4.336, 6.504, 5.366], [4.336, 2.168, 5.366], [0.0, 6.504, 5.366], [0.0, 2.168, 5.366], [6.47, 2.274, 6.937], [6.494, 6.456, 6.885], [2.217, 1.45, 6.811], [2.172, 7.503, 6.664], [5.27, 8.633, 8.646], [4.169, 4.486, 8.924], [1.137, 4.927, 9.025], [8.29, 0.24, 9.085], [2.352, 7.628, 9.192], [6.677, 3.186, 9.243], [7.062, 6.032, 9.237], [2.797, 1.814, 9.222], [0.4, 6.91, 10.874], [6.467, 7.835, 10.964], [4.731, 2.61, 10.936], [3.013, 5.998, 10.99], [3.882, 8.672, 10.957], [8.185, 4.303, 11.006], [1.279, 0.85, 11.044], [2.114, 3.442, 11.046], [5.585, 5.177, 11.061], [7.361, 1.719, 11.098], [2.143, 7.785, 12.833], [7.355, 6.063, 12.851], [5.604, 0.858, 12.862], [0.406, 2.589, 12.864], [3.857, 4.279, 12.884], [4.742, 6.922, 12.888], [1.267, 5.217, 12.904], [8.211, 8.616, 12.915], [3.025, 1.7, 12.918], [6.45, 3.463, 12.925], [3.005, 6.056, 14.862], [8.208, 4.328, 14.86], [4.742, 2.584, 14.875], [1.277, 0.842, 14.872], [6.473, 7.789, 14.87], [3.87, 8.646, 14.871], [0.404, 6.923, 14.879], [5.608, 5.198, 14.866], [2.146, 3.45, 14.871], [7.334, 1.716, 14.869], [2.148, 7.782, 16.811], [7.342, 6.05, 16.812], [3.878, 4.327, 16.805], [0.402, 2.594, 16.796], [5.609, 0.849, 16.806], [4.742, 6.924, 16.815], [1.274, 5.186, 16.81], [6.481, 3.461, 16.818], [3.014, 1.716, 16.811], [8.202, 8.661, 16.815], [3.004, 6.043, 18.769], [8.214, 4.318, 18.771], [4.758, 2.606, 18.774], [1.277, 0.848, 18.766], [6.472, 7.787, 18.791], [3.884, 8.654, 18.784], [0.398, 6.919, 18.783], [5.608, 5.202, 18.776], [2.152, 3.445, 18.748], [7.345, 1.722, 18.773]]}}], "notes_on_the_results": {"notes": ["in its cell the two crystals have mixed, so the interface isn't abrupt: the barrier there is that of the mixed layer found, and not of the contact's own crystal and face, and the interface energy includes the heat of that reaction, as far as this thin cell and short search let it go", "the search could add or remove atoms at the chemical potentials given, as if from a reservoir, and the interface energy includes what that gained; had the two crystals been their only source, with pure elements left over, the same cells would give 1.77 J/m², or less if those elements reacted in turn", "the calculated gap is 0.2 to 0.4 eV narrower than the measured one"]}, "run_times": ["structure search with the learned potential PET-MAD (128 atoms): 828 s on 16 vCPUs (Intel Xeon).", "r²SCAN relaxation in our DFT code (128 atoms): 352 s on 16 vCPUs (AMD EPYC).", "r²SCAN single point in our DFT code (128 atoms): 2,029 s on 16 vCPUs (Intel Xeon)."]}